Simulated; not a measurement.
{"formula": "FePd2Te6", "space_group": "C2/m", "property": "orbital make-up of the electronic states", "method": {"name": "r²SCAN+rVV10, with Löwdin's projections of the states", "program": "our DFT code", "known_error": "In our tests on 61 crystals, our DFT code and VASP agreed within 0.05 eV on a centre and 1 point on a share nine times in ten, but another choice of orbitals often changes a share by 10 to 60% of itself, and typically moves a centre by 0.1 eV, or by 0.3 for an early metal's d and 0.7 for a metal's p."}, "notes": ["Our DFT code projects the states on free atoms' orbitals, made orthogonal by Löwdin's method, and our own script averages over energy, so counts and shares are approximate.", "A shell's centre is the mean energy of the middle 80% of its filled states, over all its element's atoms, and its marks are the means around their 10% and 90% points. Its count includes its share of the bonds, so a formally empty shell has one too.", "Energies are from the Fermi level, and states are counted down to −12 eV, or −17 for Te 5s and Te 5p. A shell may have gaps between its marks, so its centre is a mean and needn't be a level. Weight in a distant band can pull a mark far out, and the centre too.", "Densities of states are of both spins, and are converged to about 5%, except beside narrow peaks and in dips. Those at the Fermi level are averaged over about 0.1 eV, so beside a steep edge they take in its tail.", "The rest of the states lies in shells that aren't named, such as most elements' outer s, or in no orbital, as between the atoms. Most metals' empty p shells aren't projected on, so their neighbours' counts and shares take in part of that weight.", "These states are calculated without spin–orbit coupling, which would split Te 5p.", "The remaining notes are on the crystal's structure and ground state.", "r²SCAN+rVV10 can give a metal moments that are too large, or that the real one lacks, and can choose the wrong order."], "values": {"filled_shells": {"Fe 3d": {"electrons_per_atom": 6.6, "centre_eV": -3.0, "lower_mark_eV": -4.6, "upper_mark_eV": -0.7}, "Pd 4d": {"electrons_per_atom": 9.1, "centre_eV": -3.89, "lower_mark_eV": -5.4, "upper_mark_eV": -2.3}, "Te 5s": {"electrons_per_atom": 1.9, "centre_eV": -11.68, "lower_mark_eV": -12.9, "upper_mark_eV": -7.1}, "Te 5p": {"electrons_per_atom": 4.2, "centre_eV": -3.4, "lower_mark_eV": -5.8, "upper_mark_eV": -0.9}}, "states_at_the_fermi_level_per_eV_per_atom": 0.5, "mean_states_per_eV_per_atom_in_ranges_from_the_fermi_level": {"−1.5 to 0 eV": 0.53, "−0.3 to 0 eV": 0.43, "0 to 0.3 eV": 0.6, "0 to 1.5 eV": 0.66}, "shares_at_the_fermi_level_percent": {"Te 5p": 58, "Fe 3d": 22, "Pd 4d": 12, "Te 5s": 4, "the rest": 4}, "states_at_the_fermi_level_per_eV_per_atom_of_its_element": {"Fe 3d": 0.99, "Pd 4d": 0.28, "Te 5s": 0.027, "Te 5p": 0.44}}, "structure": {"cell": {"a": 12.72, "b": 4.001, "c": 8.708, "beta": 94.35}, "sites": [["Fe", "2a", 0, 0, 0], ["Pd", "4i", 0.3343, 0, 0.668], ["Te", "4i", 0.1353, 0, 0.5324], ["Te", "4i", 0.195, 0, 0.1304], ["Te", "4i", 0.4673, 0, 0.1942]], "relaxed_in": "r²SCAN+rVV10", "starting_structure": "a calculated one from the Alexandria database"}, "ground_state": {"method": "r²SCAN+rVV10", "program": "our DFT code", "energy_above_hull_meV_per_atom": 30, "magnetic_order": "antiferromagnetic"}, "notes_on_the_results": {"notes": ["Within 1.5 eV of the Fermi level the density of states, per eV and atom and averaged over about 0.1 eV, is highest (0.77) at +0.50 eV. Within 1.5 eV of the Fermi level it is lowest (0.38) at −0.30 eV."]}, "run_times": {"this_property": ["Our DFT code, r²SCAN+rVV10 single point with density of states (18 atoms, 120 k-points, 792-point k-mesh for the density of states, spin-polarised): 8.1 min on 16 vCPUs (AMD EPYC)."]}}